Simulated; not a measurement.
{"formula": "YPd4CuSn2", "space_group": "R-3m", "property": "electric field gradients and quadrupole couplings", "method": {"name": "r²SCAN", "program": "our DFT code", "known_error": "In our tests on 74 crystals, 83 quadrupole couplings of various elements lay typically 10% from the measured ones, and within 25% four times in five, though small ones can be far off."}, "notes": ["The gradients are for atoms at rest. Vzz is the tensor's principal value of largest size. A coupling is the size of eQVzz/h, for the isotope's tabulated quadrupole moment Q (Stone, IAEA, INDC(NDS)-0833, 2021). A site's number counts its element's sites in the structure's order.", "Spin–orbit coupling is left out, which can move the gradients at and beside Sn. In our tests it moved some heavy elements' by next to nothing, and Bi's in Bi₂Se₃ by over half."], "caution": "Some of these results are doubtful; see the notes after them.", "values": {"sites": {"Y": {"Vzz_1e21_V_per_m2": -2.99, "asymmetry": 0.0}, "Pd1": {"Vzz_1e21_V_per_m2": 4.03, "asymmetry": 0.0, "isotope": "105Pd", "quadrupole_coupling_size_MHz": 64.2, "highest_NQR_line_MHz": 19.3}, "Pd2": {"Vzz_1e21_V_per_m2": 2.65, "asymmetry": 0.0, "isotope": "105Pd", "quadrupole_coupling_size_MHz": 42.2, "highest_NQR_line_MHz": 12.7}, "Cu": {"Vzz_1e21_V_per_m2": -0.24, "asymmetry": 0.0, "Vzz_axis": "along c (towards a neighbouring Pd)", "isotope": "63Cu", "quadrupole_coupling_size_MHz": 1.26, "highest_NQR_line_MHz": 0.629}, "Sn": {"Vzz_1e21_V_per_m2": 8.16, "asymmetry": 0.0}}}, "structure": {"cell": {"a": 4.564, "c": 23.416}, "sites": [["Y", "3a", 0, 0, 0], ["Pd", "6c", 0, 0, 0.1291], ["Pd", "6c", 0, 0, 0.392], ["Cu", "3b", 0, 0, 0.5], ["Sn", "6c", 0, 0, 0.246]], "relaxed_in": "r²SCAN", "starting_structure": "a calculated one from the Alexandria database"}, "ground_state": {"method": "r²SCAN", "program": "our DFT code", "energy_above_hull_meV_per_atom": 59, "magnetic_order": "none"}, "notes_on_the_results": {"notes": ["At Cu, a coarser mesh of k-points changes the gradient by 14%.", "By Löwdin's projections, Cu's d orbitals hold 9.79 electrons, and dxy + dx²−y² − (dxz + dyz)/2 − dz² is +0.04, with z along the axis of Vzz. These counts move charge from anions to cations, so they compare only between sites with like neighbours, and to about 0.03 electron. A positive imbalance makes Vzz more positive, but uneven p orbitals, which aren't counted, often outweigh it.", "The gradient at Pd1 and Pd2 is what is left of large parts that cancel. In our repeats of gradients over 0.3 × 10²¹ V/m² that passed our other checks, our DFT code's and VASP's sizes differed by over a quarter at 3 of 36 sites of Pd and 12 of 55 of Pt.", "At Y, Pd1, Pd2 and Sn, a coarser mesh of k-points may change the gradient by up to a quarter, or by 0.04 × 10²¹ V/m² where it is small."]}, "run_times": {"this_property": ["Our DFT code, r²SCAN single point with electric field gradients (8 atoms, 2,916 k-points): 18 s on 16 vCPUs (AMD EPYC).", "Our DFT code, r²SCAN single point with electric field gradients (8 atoms, 1,372 k-points): 28 s on 4 vCPUs (AMD EPYC).", "Our DFT code, r²SCAN single point (8 atoms, 784 k-points): 28 s on 4 vCPUs (AMD EPYC).", "Together these used 8.5 vCPU-minutes."]}}